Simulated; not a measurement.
{"formula": "BaCaPd2Al4", "space_group": "Amm2", "property": "optical response and colour of a metal", "method": {"name": "r²SCAN", "program": "dft", "known_error": "In our tests on 21 metals, its reflectance near 633 nm missed the measured one by 4 percentage points in the median, but by 19 to 28 in copper, TiN and AuAl₂, and in an earlier test by 38 in VN."}, "notes": ["The spectrum is that of independent particles, without local fields or spin–orbit coupling. The free electrons' damping isn't calculated, but taken as 0.1 eV. The transitions between bands are smeared by 0.1 eV, and their lifetimes, which would smooth peaks and dips, are left out.", "A reflectance is a flat surface's at normal incidence, and the colour is that of its mirror reflection in daylight. They and ε are means over polarisations. The film is free-standing and has that mean ε, and the sunlight is AM1.5G. The sphere is far smaller than the wavelength, and a value for a range is a mean over photon energy. The dip is the lowest clear local minimum from 390 to 750 nm, and its place is only rough.", "The lowest plasmon is taken as the first energy at which ε₁ rises through zero with an ε₂ under 2, or under 5 if that zero is sharp. The strongest peak of energy loss can lie far higher. Over 8 eV ε₁ often grazes zero, so the plasmon can be many eV wide, and another zero could have counted. Its energy hasn't been tested against measurement."], "structure": {"cell": {"a": 7.468, "b": 4.253, "c": 11.42}, "sites": [["Ba", "2a", 0, 0, 0], ["Ca", "2b", 0.5, 0, 0.0891], ["Pd", "2a", 0, 0, 0.2682], ["Pd", "2b", 0.5, 0, 0.8225], ["Al", "4c", 0.1958, 0, 0.7247], ["Al", "4c", 0.3177, 0, 0.359]], "relaxed_in": "r²SCAN", "starting_structure": "a calculated one from the Open Quantum Materials Database"}, "values": {"unscreened_plasma_energy_of_free_electrons_eV": 3.92, "least_unscreened_plasma_energy_over_polarisations_eV": 3.41, "polarisation_of_plasmon_and_onset": "along b", "lowest_plasmon_eV": 11.73, "interband_onset_eV": null, "reflectance_percent": {"450 nm": 45, "550 nm": 43, "633 nm": 51, "650 nm": 54}, "permittivity_at_633_nm": {"ε1": -3.6, "ε2": 9.8}, "dip_in_reflectance": {"wavelength_nm": 400, "reflectance_percent": 42}, "interband_ε2": {"0.5 eV": 61, "0.75 eV": 55, "1 eV": 31, "1.25 eV": 18, "1.5 eV": 14, "2 eV": 9.3, "3 eV": 9.6, "5 eV": 4.6}, "plasmonic_quality_−ε1/ε2_at_633_nm": 0.37, "colour_CIELAB": {"L*": 73, "a*": 4, "b*": 0, "C*": 4}, "sunlight_absorbed_by_an_opaque_piece_percent": 41, "daylight_through_a_10_nm_film_percent": 40, "width_of_hyperbolic_range_eV": 0.0, "absorption_of_a_small_sphere_in_water_um2_per_um3": {"400 to 700 nm": 24, "700 to 1350 nm": 7.2}, "mean_interband_ε2_from_800_to_2500_nm": 35}, "ground_state": {"method": "r²SCAN", "program": "dft", "energy_above_hull_meV_per_atom": 42, "magnetic_order": "none"}, "notes_on_the_results": {"notes": ["The free electrons' plasma energy is 3.92 eV (4.0 along a, 4.3 along b and 3.4 along c). The plasmon is given for light polarised along b, where the crystal conducts best. That polarisation's ε₁ first rises through zero at 4.35 eV, but with an ε₂ of 6.8 that is too damped to count as a plasmon. The lowest zero that is sharp, or has little loss, is the plasmon at 11.73 eV.", "For light polarised along b, the ε₂ of the transitions between bands is already over 1 at 0.3 eV, the lowest energy that is looked at, so no onset is given. A clear window, in which it stays under 1 just above the plasmon, is looked for only where the plasmon lies under 5 eV.", "At 633 nm, depending on the polarisation, it reflects 48% along a, 56% along b and 51% along c, a contrast of 7 points by the unrounded values.", "The absorption of a small sphere of it in water has no strong, clear peak between 0.5 and 5 eV, but rises to 95 μm² per μm³ by 5 eV. The sphere's plasmon needs ε₁ near −3.5 and a small ε₂.", "From 4.97 eV to 6.31 eV, ε₁ is negative for one polarisation and positive for another, and that is the widest of several such stretches. But to count as hyperbolic it has to be larger in size than ε₂ in both, and no such range is 0.05 eV wide. Within that stretch it comes nearest at 5.60 eV, where ε is −1.6 + 3.7i along a, −2.2 + 4.6i along b and 0.79 + 4.5i along c."]}, "run_times": {"this_property": ["r²SCAN single point with independent-particle optics (8 atoms, 320 k-points, 80-point k-mesh for the optics, 108 bands, k·p interpolation between the k-points): 1.7 min on 4 vCPUs (Intel Xeon)."]}}